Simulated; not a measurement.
{"material": "amorphous Hf₄₆Al₂₅Zr₁₇Si₁₂ oxide", "nominal_atomic_percent": {"Al": 8.7, "Hf": 16.0, "O": 65.22, "Si": 4.17, "Zr": 5.91}, "how_its_cells_were_made": "The learned potential PET-MAD-S 1.6 cooled 6 melts of about 100 atoms (starting temperature 4000 to 4500 K) at 89 to 98 K/ps, with its pressure corrected to DFT's, to 45% of their starting temperature, and then to 300 K in a few ps. VASP, in r²SCAN+rVV10 without spin, then relaxed each glass's atoms and volume at 0 K. Springs kept the hot anions from pairing. So fast a quench leaves more disorder than a real glass has, and the composition may really crystallise or unmix.", "cell": "Number 6 of 6. One cell's values scatter about the glass's.", "atoms_in_the_cell": {"Al": 8, "Hf": 16, "O": 64, "Si": 4, "Zr": 6}, "structure": {"method": "A learned potential's quench, last relaxed in r²SCAN+rVV10 by our DFT code.", "cubic_cell_side_angstrom": 10.55, "positions_angstrom": {"Al": [[7.18, 3.4, 1.65], [1.37, 5.74, 6.19], [8.86, 5.33, 6.64], [5.65, 0.54, 5.68], [6.32, 0.61, 2.73], [6.44, 3.84, 5.12], [9.47, 8.41, 10.49], [7.48, 5.73, 3.39]], "Hf": [[1.77, 9.48, 0.23], [3.54, 2.68, 5.84], [0.22, 9.95, 2.99], [2.95, 7.32, 2.6], [0.16, 6.2, 8.82], [10.41, 9.13, 7.56], [7.12, 8.03, 7.59], [2.38, 0.86, 8.34], [7.95, 9.06, 4.68], [5.98, 4.57, 7.97], [10.2, 5.18, 1.31], [5.14, 2.1, 9.65], [2.74, 4.5, 10.19], [3.12, 1.67, 2.05], [4.76, 6.7, 5.31], [2.0, 4.4, 3.5]], "O": [[2.15, 4.22, 5.57], [8.43, 6.49, 7.91], [0.53, 7.28, 7.02], [1.66, 1.86, 6.68], [6.31, 0.38, 9.79], [4.85, 1.42, 2.64], [0.16, 8.86, 1.23], [2.0, 2.6, 9.46], [3.15, 9.37, 9.15], [6.74, 10.46, 6.94], [0.77, 6.05, 4.5], [4.09, 1.62, 7.74], [2.23, 6.17, 9.02], [2.82, 2.56, 3.87], [8.74, 6.14, 5.07], [1.73, 8.55, 3.6], [4.29, 3.95, 9.02], [6.47, 10.38, 4.29], [7.17, 7.67, 3.2], [0.88, 0.39, 9.73], [10.44, 1.31, 1.79], [3.87, 0.52, 5.34], [3.39, 8.42, 0.96], [9.18, 6.16, 2.73], [9.55, 6.59, 10.49], [0.16, 3.85, 2.87], [6.54, 7.92, 5.7], [5.56, 8.4, 8.94], [9.8, 8.3, 3.98], [9.21, 1.93, 9.31], [0.43, 8.29, 9.37], [8.78, 8.74, 6.44], [3.55, 5.73, 3.68], [8.93, 3.57, 1.11], [6.11, 5.48, 4.45], [5.92, 7.45, 0.84], [3.77, 0.78, 0.05], [5.7, 2.25, 5.26], [5.8, 3.07, 0.62], [7.68, 3.81, 3.61], [5.97, 9.69, 1.78], [6.65, 2.57, 8.39], [0.52, 4.48, 10.13], [7.49, 4.26, 6.53], [1.5, 5.97, 1.88], [6.74, 5.23, 1.76], [2.02, 0.0, 1.97], [2.53, 3.49, 1.44], [9.04, 0.14, 3.76], [6.44, 5.47, 9.7], [1.73, 9.77, 7.07], [7.53, 1.71, 2.21], [1.01, 0.22, 4.77], [4.16, 8.19, 4.04], [4.16, 5.63, 0.66], [8.2, 8.81, 1.02], [4.19, 8.72, 6.55], [5.43, 6.5, 7.4], [10.51, 4.92, 7.17], [2.94, 6.61, 6.36], [10.03, 2.38, 5.08], [9.92, 0.55, 6.99], [4.81, 4.27, 6.25], [8.65, 9.3, 8.95]], "Si": [[0.32, 1.28, 5.87], [5.77, 5.81, 0.56], [6.91, 8.35, 1.76], [9.91, 6.7, 4.1]], "Zr": [[7.81, 0.79, 8.44], [4.94, 9.49, 10.45], [0.1, 2.27, 10.47], [9.29, 2.3, 3.19], [3.69, 7.61, 8.06], [2.79, 9.42, 5.23]]}}, "density": {"method": "The volume that VASP's r²SCAN+rVV10 gave after the learned potential's quench.", "known_error": "It was 4% from the measured density (root mean square) in 45 oxide glasses and dense films.", "g_per_cm3": 6.72}, "thermal_conductivity": {"method": "Calculated by the harmonic theory of Allen and Feldman, in r²SCAN+rVV10 without spin, by our plane-wave PAW DFT code. That relaxed the cell's atoms again at its volume, to 0.003 eV/Å, and found its force constants by perturbation theory, at 500 eV and Γ. They were interpolated to 4×4×4 wavevectors, with the long-ranged forces of the Born charges. A mode's diffusivity sums its couplings to the others by the heat flux, and we gave that sum's delta function a Gaussian's standard deviation of 1.3 meV, which is four spacings of the lower half of the modes. The modes have Bose–Einstein statistics, and the structure is frozen at every temperature. Anharmonicity, the long free paths of sound waves, any electrons' heat and a film's interfaces are left out.", "known_error": "It usually reads low, and it failed its check on films. For about 55 bulk oxide glasses at room temperature, it gave a median 0.8 of the measured value, and 0.65 to 1.1 for eight in ten. About a quarter of those were measured as diffusivities, which we multiplied by our own heat capacities. For 19 oxide and nitride films the median was 0.8 too, but that range was 0.5 to 1.6, and it predicted the changes between one laboratory's films no better than assuming none. In–Zn and In–Ga–Zn oxides read 0.45 to 0.75, and no oxide of Hf or Zr could be checked. Other temperatures are nearly unchecked, and the cold values can be much lower still, as Si₃N₄'s was at 100 K.", "at_300_k_w_per_m_k": 0.881, "along_x_y_and_z_at_300_k_w_per_m_k": [0.895, 0.892, 0.855], "by_temperature_w_per_m_k": {"100 K": 0.401, "150 K": 0.577, "200 K": 0.711, "250 K": 0.809, "300 K": 0.881, "400 K": 0.971, "500 K": 1.02, "600 K": 1.05}}, "dielectric_response": {"method": "Perturbation theory in r²SCAN+rVV10 by our DFT code, on a shifted 2×2×2 mesh, with the ions' part from the harmonic modes at Γ. One soft mode can dominate that part in a cell.", "known_error": "These weren't themselves checked against measurements. In 356 oxide cells both constants were a median 2% above those of a method in VASP, whose static constant erred by about 25% against measured oxides. That one was 1.6 to 1.8 times too high for five of nine films with much La or Zr, and only 0.4 to 0.6 of the four highest measured constants, those of Nb₂O₅, SrTa₂O₆, LaLuO₃ and a bismuth borate.", "electronic_dielectric_constant": 3.88, "static_dielectric_constant": 15.9, "mean_born_charges_e": {"Al": 3.07, "Hf": 4.81, "O": -2.27, "Si": 3.51, "Zr": 4.96}}, "run_times": ["r²SCAN+rVV10 relaxation, perturbation theory with a field and Allen–Feldman sums in our DFT code (98 atoms): 631 s on 16 vCPUs (AMD EPYC)."]}